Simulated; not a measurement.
{"formula": "Ba2CaCu3O6", "space_group": "P4/mmm", "property": "relaxed structure and formation energy", "method": {"name": "r²SCAN", "program": "dft", "known_error": "On oxides and halides in our tests, it missed measured formation enthalpies by 0.07 eV per atom and volumes by 1% on average. Its competing phases and elements may have used any of our builds. Put on one zero, their energies agreed within 0.13 meV per atom in nine of ten, but about one magnetic run in fifty ended in another state."}, "notes": ["A learned potential took the relaxation's first steps, and DFT finished it. No distortion of lower symmetry was looked for, except any that an order of spins or orbitals brings, so the crystal may be unstable against one.", "The hull is built from a list of measured and predicted phases of these elements, in the same method. Most of those were relaxed by a learned potential and then loosely by DFT, which in a few left the potential's cell as it was.", "In our tests the cohesive energies of 22 transition metals missed by 0.4 eV per atom on average, and a compound carries its elements' errors in proportion.", "The states at the Fermi level are averaged over about 0.1 eV.", "A label such as Cu1 counts that element's sites, in the structure's order.", "The formation energy is relative to bcc Ba, fcc Ca, fcc Cu and O₂ molecules.", "Our list of phases has no other structure of this formula, so none was compared.", "Without a U, r²SCAN can turn an insulating oxide or halide with moments into a metal.", "r²SCAN can give a metal moments that are too large, or that the real one lacks, and can choose the wrong order."], "caution": "Some of these results are doubtful; see the notes after them.", "structure": {"cell": {"a": 3.82, "c": 12.145}, "sites": [["Ba", "2g", 0, 0, 0.2959], ["Ca", "1a", 0, 0, 0], ["Cu", "1d", 0.5, 0.5, 0.5], ["Cu", "2h", 0.5, 0.5, 0.1281], ["O", "2h", 0.5, 0.5, 0.3553], ["O", "4i", 0, 0.5, 0.1274]], "relaxed_in": "r²SCAN", "before_relaxation": {"source": "a calculated one, made by putting other elements into a structure from the Materials Project or the Crystallography Open Database and relaxing it with the learned potential PET-OMat", "space_group": "P4/mmm", "cell": {"a": 3.859, "c": 12.355}, "sites": [["Ba", "2g", 0, 0, 0.2959], ["Ca", "1a", 0, 0, 0], ["Cu", "1d", 0.5, 0.5, 0.5], ["Cu", "2h", 0.5, 0.5, 0.126], ["O", "2h", 0.5, 0.5, 0.356], ["O", "4i", 0, 0.5, 0.1268]]}}, "values": {"formation_energy_eV_per_atom": -1.887, "energy_above_hull_meV_per_atom": 26, "cohesive_energy_eV_per_atom": 4.79, "band_gap_eV": 0.0, "states_at_fermi_level_per_eV_per_atom": 0.43, "unenhanced_sommerfeld_coefficient_mJ_per_K2_per_mol_of_atoms": 1.03, "density_g_per_cm3": 5.63, "volume_Å3_per_atom": 14.77, "magnetic_order": "antiferromagnetic", "kind_of_order_is_decided_in_this_method": false, "net_moment_μB_per_formula_unit": 0.0, "dimensions_of_bonding": 3, "is_polar": false, "nearest_neighbours_Å": {"Cu–O": 1.76, "Ca–O": 2.46, "Ba–O": 2.8}, "neighbours": {"Ba": "8 O at 2.80 Å", "Ca": "8 O at 2.46 Å [CaO₈ cube]", "Cu1": "2 O at 1.76 Å (180° apart)", "Cu2": "5 O (4 at 1.91 and 1 at 2.76 Å) [CuO₄ square]", "O1": "2 Cu at 1.76 and 2.76 Å and 4 Ba at 2.80 Å", "O2": "2 Cu at 1.91 Å (179° apart), 2 Ca at 2.46 Å and 2 Ba at 2.80 Å"}, "shortest_distances_of_other_pairs_Å": {"Cu–Cu": 3.11, "Ca–Cu": 3.12, "Ba–Cu": 3.38, "Ba–Ca": 3.59, "Ba–Ba": 3.82, "Ca–Ca": 3.82}, "lowest_mixture_of_other_formulas": [{"formula": "BaCuO2", "space_group": "Cmcm", "share_of_atoms": 0.667, "formation_energy_eV_per_atom": -1.864, "structure_is_from": "the Materials Project"}, {"formula": "Ca2CuO3", "space_group": "Immm", "share_of_atoms": 0.2, "formation_energy_eV_per_atom": -2.418, "structure_is_from": "the Materials Project"}, {"formula": "CaCu3O4", "space_group": "Pm-3n", "share_of_atoms": 0.133, "formation_energy_eV_per_atom": -1.402, "structure_is_from": "the Materials Project"}], "energy_above_that_mixture_meV_per_atom": 26}, "notes_on_the_results": {"notes": ["Through its 8 O, Ba shares faces with 4 Ba, 1 Ca and 4 Cu, and corners with 4 Ba, 4 Ca and 4 Cu. Through its 8 O, Ca shares faces with 2 Ba, edges with 4 Ca and 8 Cu, and corners with 8 Ba. Through its 2 O, Cu1 shares corners with 8 Ba and 2 Cu (Cu–O–Cu 180°). Through its 5 O, Cu2 shares faces with 4 Ba, edges with 4 Ca, and corners with 5 Cu (Cu–O–Cu 179 to 180°).", "The magnetic order is undecided, since the lowest states are too close to rank with confidence."]}, "run_times": {"relaxation_and_ground_state": ["r²SCAN single point, 16 runs: from 9 s (12 atoms, 144 k-points, light settings) to 37 s (12 atoms, 128 k-points, spin-polarised, light settings) on 4 vCPUs (AMD EPYC), summing to 6.1 min.", "r²SCAN single point, 6 runs (spin-polarised): from 13 s (24 atoms, 72 k-points, light settings) to 17 s (12 atoms, 486 k-points) on 16 vCPUs (AMD EPYC), summing to 92 s.", "r²SCAN relaxation, 2 runs (spin-polarised): 19 s (24 atoms, 100 k-points, 5 steps) and 21 s (12 atoms, 196 k-points, 6 steps) on 16 vCPUs (AMD EPYC).", "r²SCAN single point with band energies (24 atoms, 243 k-points, bands at 65 k-points, spin-polarised): 34 s on 16 vCPUs (AMD EPYC).", "Together these used 69 vCPU-minutes."]}}